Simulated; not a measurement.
{"formula": "C8H5CoKO5", "space_group": "C2/c", "property": "one free layer's structure and bands, and the energy to peel it off the crystal", "method": {"name": "r²SCAN+rVV10, with HSE06 for the gap that is marked so", "program": "dft", "known_error": "Layers with moments or a Hubbard U are all but untested against measurement, and in our tests of r²SCAN+rVV10 on others its exfoliation energies lay within the wide scatter of measurements for three crystals and 35% under the one measurement for a fourth, the gaps of 11 monolayers were on average a fifth narrower than tunnelling spectra give on a substrate (which itself narrows them), and the ionisation energies of three dichalcogenides were within 0.15 eV of the usual values on a substrate, so that with the narrow gaps their affinities came out 0.4 to 0.6 eV too large, while wide-gap BN's ionisation energy was 1.5 eV too small. Those tests were all without HSE06."}, "notes": ["The layers touch through hydrogen atoms and may be held by hydrogen bonds, which hold none of the crystals in our tests.", "X lies along the layer's a, and Y along its b.", "The layer's values leave out spin–orbit coupling.", "The free layer keeps the order of spins that it has within the crystal, and no other was tried.", "The shortest contact between the crystal's layers is H–H.", "The layer was relaxed with about 14 Å of vacuum between its images, keeping its symmetry, and wasn't tested for distortions or unstable vibrations. Its cell is converged to about 0.3% by its stress, with any steps made between relaxations in fixed cells.", "The space group and the ground state are the bulk crystal's, as are the sizes of the errors in the later notes, though their warnings about the method hold for the layer too.", "The remaining notes are on the crystal's structure and ground state.", "Without a U, the gap in r²SCAN+rVV10 of a compound with moments on an open d shell can be several times too narrow.", "r²SCAN+rVV10 can choose the wrong magnetic order, or give one to a crystal that really has none."], "caution": "Some of these results are doubtful; see the notes after them.", "structure": {"free_layer": {"layer_group_in_its_standard_setting": "p2/b11", "cell": {"a": 6.404, "b": 13.198, "gamma": 90.0}, "columns": ["element", "x", "y", "height_Å", "moment_within_its_sphere_μB"], "atoms": [["K", 0.0048, 0.3772, -1.311, 0.0], ["K", 0.9952, 0.8772, -1.311, 0.0], ["K", 0.0048, 0.1228, 1.311, 0.0], ["K", 0.9952, 0.6228, 1.311, 0.0], ["Co", 0.4273, 0.75, 0.0, -2.51], ["Co", 0.5, 0.0, 0.0, 2.5], ["Co", 0.5, 0.5, 0.0, 2.5], ["Co", 0.5727, 0.25, 0.0, -2.51], ["H", 0.0793, 0.5489, -6.483, 0.0], ["H", 0.9207, 0.0489, -6.483, 0.0], ["H", 0.2876, 0.1077, -6.323, 0.0], ["H", 0.7124, 0.6077, -6.323, 0.0], ["H", 0.3011, 0.5441, -4.447, 0.0], ["H", 0.6989, 0.0441, -4.447, 0.0], ["H", 0.4345, 0.1556, -4.107, 0.0], ["H", 0.5655, 0.6556, -4.107, 0.0], ["H", 0.4855, 0.8713, -1.795, 0.0], ["H", 0.5145, 0.3713, -1.795, 0.0], ["H", 0.4855, 0.6287, 1.795, 0.0], ["H", 0.5145, 0.1287, 1.795, 0.0], ["H", 0.4345, 0.3444, 4.107, 0.0], ["H", 0.5655, 0.8444, 4.107, 0.0], ["H", 0.3011, 0.9559, 4.447, 0.0], ["H", 0.6989, 0.4559, 4.447, 0.0], ["H", 0.2876, 0.3923, 6.323, 0.0], ["H", 0.7124, 0.8923, 6.323, 0.0], ["H", 0.0793, 0.9511, 6.483, 0.0], ["H", 0.9207, 0.4511, 6.483, 0.0], ["C", 0.0152, 0.5715, -5.526, 0.0], ["C", 0.9848, 0.0715, -5.526, 0.0], ["C", 0.1908, 0.1043, -5.436, 0.0], ["C", 0.8092, 0.6043, -5.436, 0.0], ["C", 0.1399, 0.5686, -4.388, 0.0], ["C", 0.8601, 0.0686, -4.388, 0.0], ["C", 0.2735, 0.1315, -4.201, 0.0], ["C", 0.7265, 0.6315, -4.201, 0.0], ["C", 0.0593, 0.5983, -3.155, 0.0], ["C", 0.9407, 0.0983, -3.155, 0.0], ["C", 0.1506, 0.1265, -3.056, 0.0], ["C", 0.8494, 0.6266, -3.056, 0.0], ["C", 0.1978, 0.6061, -1.947, 0.0], ["C", 0.8022, 0.1061, -1.947, 0.0], ["C", 0.2498, 0.1416, -1.714, 0.01], ["C", 0.7502, 0.6415, -1.714, 0.01], ["C", 0.2498, 0.3584, 1.714, 0.01], ["C", 0.7502, 0.8585, 1.714, 0.01], ["C", 0.1978, 0.8939, 1.947, 0.0], ["C", 0.8022, 0.3939, 1.947, 0.0], ["C", 0.1506, 0.3735, 3.056, 0.0], ["C", 0.8494, 0.8734, 3.056, 0.0], ["C", 0.0593, 0.9017, 3.155, 0.0], ["C", 0.9407, 0.4017, 3.155, 0.0], ["C", 0.2735, 0.3685, 4.201, 0.0], ["C", 0.7265, 0.8685, 4.201, 0.0], ["C", 0.1399, 0.9314, 4.388, 0.0], ["C", 0.8601, 0.4314, 4.388, 0.0], ["C", 0.1908, 0.3957, 5.436, 0.0], ["C", 0.8092, 0.8957, 5.436, 0.0], ["C", 0.0152, 0.9285, 5.526, 0.0], ["C", 0.9848, 0.4285, 5.526, 0.0], ["O", 0.3166, 0.5323, -1.715, 0.03], ["O", 0.6834, 0.0323, -1.715, 0.03], ["O", 0.3592, 0.2195, -1.551, -0.03], ["O", 0.6408, 0.7195, -1.551, -0.03], ["O", 0.1834, 0.687, -1.276, -0.02], ["O", 0.8166, 0.187, -1.276, -0.02], ["O", 0.4082, 0.8798, -0.976, 0.0], ["O", 0.5918, 0.3798, -0.976, 0.0], ["O", 0.2221, 0.0721, -0.861, 0.02], ["O", 0.7779, 0.5721, -0.861, 0.02], ["O", 0.2221, 0.4279, 0.861, 0.02], ["O", 0.7779, 0.9279, 0.861, 0.02], ["O", 0.4082, 0.6202, 0.976, 0.0], ["O", 0.5918, 0.1202, 0.976, 0.0], ["O", 0.1834, 0.813, 1.276, -0.02], ["O", 0.8166, 0.313, 1.276, -0.02], ["O", 0.3592, 0.2805, 1.551, -0.03], ["O", 0.6408, 0.7805, 1.551, -0.03], ["O", 0.3166, 0.9677, 1.715, 0.03], ["O", 0.6834, 0.4677, 1.715, 0.03]], "relaxed_in": "r²SCAN+rVV10"}, "bulk_crystal": {"cell": {"a": 20.344, "b": 6.419, "c": 13.196, "beta": 95.32}, "sites": [["K", "8f", 0.0633, 0.5064, 0.387], ["Co", "4a", 0, 0, 0], ["Co", "4e", 0, 0.0763, 0.25], ["H", "8f", 0.0877, 0.015, 0.3817], ["H", "8f", 0.1813, 0.0761, 0.9124], ["H", "8f", 0.1879, 0.2911, 0.3548], ["H", "8f", 0.2034, 0.0604, 0.6795], ["H", "8f", 0.219, 0.2024, 0.0762], ["C", "8f", 0.0848, 0.2456, 0.6535], ["C", "8f", 0.0962, 0.3062, 0.1201], ["C", "8f", 0.1509, 0.3443, 0.6461], ["C", "8f", 0.1554, 0.4455, 0.1194], ["C", "8f", 0.2075, 0.2214, 0.6564], ["C", "8f", 0.2159, 0.3647, 0.0976], ["C", "8f", 0.228, 0.0105, 0.8948], ["C", "8f", 0.232, 0.1954, 0.3638], ["O", "8f", 0.0419, 0.2742, 0.579], ["O", "8f", 0.0481, 0.0947, 0.3869], ["O", "8f", 0.0634, 0.3196, 0.1969], ["O", "8f", 0.0771, 0.1363, 0.7305], ["O", "8f", 0.0843, 0.1871, 0.0448]], "relaxed_in": "r²SCAN+rVV10", "starting_structure": "a measured one from the Crystallography Open Database"}}, "values": {"exfoliation_energy_meV_per_Å2": 16.3, "exfoliation_energy_meV_per_atom": 17, "layer_band_gap_eV": 1.47, "layer_gap_is_direct": null, "layer_least_direct_gap_within_one_spin_eV": 1.49, "layer_least_direct_gap_at": "Γ", "layer_band_gap_hse06_eV": 3.31, "layer_ionisation_energy_eV": 3.01, "layer_electron_affinity_eV": 1.54, "layer_magnetic_order": "ferrimagnetic", "layer_net_moment_μB_per_formula_unit": 0.0, "layer_thickness_between_outermost_nuclei_Å": 12.97, "layer_strain_when_freed_percent": {"least": -0.2, "greatest": 0.0}, "layer_spacing_in_the_crystal_Å": 10.13, "shortest_contact_between_layers_Å": 2.0}, "ground_state": {"method": "r²SCAN+rVV10", "program": "dft", "energy_above_hull_meV_per_atom": 154, "magnetic_order": "ferrimagnetic"}, "notes_on_the_results": {"notes": ["The layer's gap comes out indirect, with its valence top at X and its conduction bottom at Γ, but by under 0.1 eV, too little for the method to settle.", "In HSE06, by the DFT code, at the same positions and without spin–orbit coupling, the layer's gap is 3.31 eV. The crystal's gap in HSE06 is 3.34 eV.", "The remaining notes are on the crystal's structure and ground state.", "Its opposed Co moments are equal, as in an antiferromagnet, and it counts as ferrimagnetic only because no symmetry relates their sites."]}, "run_times": {"this_property": ["r²SCAN+rVV10 single point, 9 runs (80 atoms, spin-polarised): from 37 s (24 k-points) to 1.7 min (8 k-points, cell with vacuum) on 16 vCPUs (AMD EPYC), summing to 8.7 min.", "r²SCAN+rVV10 relaxation in a fixed cell, 5 runs (80 atoms, spin-polarised): from 82 s (24 k-points, 7 steps) to 3.5 min (8 k-points, cell with vacuum, 12 steps) on 16 vCPUs, summing to 10 min.", "r²SCAN+rVV10 single point with band energies, 2 runs (80 atoms, 8 k-points, spin-polarised, cell with vacuum): 2.5 min (bands at 29 k-points) and 3.2 min (bands at 36 k-points) on 16 vCPUs (AMD EPYC).", "HSE06 single point with band energies, 2 runs (80 atoms, spin-polarised): 2.0 min (12 k-points, bands at 2 k-points) and 2.9 min (4 k-points, bands at 3 k-points, cell with vacuum) on 32 vCPUs (AMD EPYC).", "Together these used 9.1 vCPU-hours."]}}